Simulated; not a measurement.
{"formula": "Rb3TiBr7", "space_group": "Cm", "property": "Bader charges", "method": {"name": "r²SCAN+rVV10, with Bader's analysis of the density", "program": "our DFT code", "known_error": "In our tests on over 100 crystals, our DFT code's and VASP's mean charges of an element differed by 0.01 e in the median, and by about 0.3 e at most, in perchlorates, where our DFT code's match a calculation with all the electrons."}, "notes": ["Sites are numbered by element in the order of the structure's list, and are given only where an element's atoms differ by 0.05 e or more.", "A Bader charge is not an oxidation state: in a salt it's usually smaller, and in an alloy it also counts how the atoms share the space.", "Our own script averages the atoms' charges, and gives any maximum of the density on a bond between two like atoms of a non-metal or metalloid to those atoms.", "The remaining notes are on the crystal's structure and ground state.", "The gap of a halide in r²SCAN+rVV10 is typically 25 to 35% too narrow, by our tests."], "values": {"mean_charges_e": {"Rb": 0.86, "Ti": 1.95, "Br": -0.65}, "charges_of_unlike_sites_e": {"Br1": -0.68, "Br2": -0.62, "Br3": -0.82, "Br4": -0.59, "Br5": -0.62}, "mean_basin_volumes_Å3": {"Rb": 29.4, "Ti": 9.2, "Br": 38.9}}, "structure": {"cell": {"a": 9.337, "b": 10.018, "c": 8.841, "beta": 108.59}, "sites": [["Rb", "2a", 0, 0, 0], ["Rb", "4b", 0.0766, 0.2669, 0.5374], ["Ti", "2a", 0.4897, 0, 0.0536], ["Br", "2a", 0.363, 0, 0.2777], ["Br", "2a", 0.6065, 0, 0.8344], ["Br", "2a", 0.8809, 0, 0.5998], ["Br", "4b", 0.1667, 0.3232, 0.1989], ["Br", "4b", 0.3068, 0.1749, 0.9048]], "relaxed_in": "r²SCAN+rVV10", "starting_structure": "a calculated one from the Alexandria database"}, "ground_state": {"method": "r²SCAN+rVV10", "program": "our DFT code", "energy_above_hull_meV_per_atom": 84, "magnetic_order": "none"}, "notes_on_the_results": {"notes": ["The basins leave out 6% of the cell, where the density is under 0.001 electrons per bohr³."]}, "run_times": {"this_property": ["Our DFT code, r²SCAN+rVV10 single point with Bader charges (11 atoms, 96 k-points): 37 s on 16 vCPUs (Intel Xeon)."]}}